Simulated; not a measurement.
{"formula": "Fe4S5", "space_group": "P4/n", "property": "altermagnetism and spin splitting", "method": {"name": "r²SCAN+rVV10", "program": "dft", "known_error": "Its classing of a given order agreed with a second analysis for all 137 antiferromagnets in our tests, so it is as sure as the calculated order and structure."}, "notes": ["These values belong to the calculated collinear order, which may well not be the real one, and another order would have others.", "The remaining notes are on the crystal's structure and ground state.", "r²SCAN's large moments can open a gap in a chalcogenide or pnictide of Fe, Co or Ni that is really a metal, as FeSe is, though a real gap may also be over twice as wide.", "r²SCAN+rVV10 can choose the wrong magnetic order, or give one to a crystal that really has none."], "caution": "The crystal's structure or ground state is in some doubt; see the notes after the results.", "structure": {"origin_choice": 2, "cell": {"a": 8.296, "c": 5.254}, "sites": [["Fe", "8g", 0.0406, 0.1562, 0.0148], ["S", "2c", 0.25, 0.25, 0.7689], ["S", "8g", 0.0449, 0.6356, 0.7435]], "relaxed_in": "r²SCAN+rVV10", "starting_structure": "a calculated one from the Alexandria database"}, "values": {"is_altermagnet": false, "largest_spin_moment_within_a_sphere_μB": 3.07, "best_other_order_less_best_altermagnet_meV_per_magnetic_atom": -55}, "ground_state": {"method": "r²SCAN+rVV10", "program": "dft", "energy_above_hull_meV_per_atom": 7, "magnetic_order": "antiferromagnetic"}, "notes_on_the_results": {"notes": ["In the calculated order, spins are opposed in 2/3 of the Fe–Fe pairs at 2.69 Å and in half at 3.59 Å. The real crystal's pattern can be another.", "It isn't an altermagnet, since a translation takes one spin's atoms to the other's, which makes the two spins' bands the same at every k-point. Of the orders that were searched, the best altermagnet lies 55 meV per Fe higher. That compares the best order of each sort on the structure and k-points of the search's rougher runs, and so leaves out what each gains by relaxing.", "The remaining notes are on the crystal's structure and ground state.", "Only estimates put some other structures of this formula higher, so one may still be lower. They rest on stored DFT results in the DFT code's r²SCAN, shifted by a fit to the scale of the DFT code's r²SCAN+rVV10. Only the shift depends on structures that a learned potential relaxed.", "In its magnetic order, a distortion strains the crystal by up to 1.6% and shifts atoms by up to 0.05 Å, which is averaged out in the structure that is given."]}}